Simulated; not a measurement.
{"formula": "AlTi4N2S", "space_group": "P-6m2", "property": "optical response and colour of a metal", "method": {"name": "r²SCAN", "program": "dft", "known_error": "In our tests on 21 metals, its reflectance near 633 nm missed the measured one by 4 percentage points in the median, but by 19 to 28 in copper, TiN and AuAl₂, and in an earlier test by 38 in VN."}, "notes": ["The spectrum is that of independent particles, without local fields or spin–orbit coupling. The free electrons' damping isn't calculated, but taken as 0.1 eV. The transitions between bands are smeared by 0.1 eV, and their lifetimes, which would smooth peaks and dips, are left out.", "A reflectance is a flat surface's at normal incidence, and the colour is that of its mirror reflection in daylight. They and ε are means over polarisations. The film is free-standing and has that mean ε, and the sunlight is AM1.5G. The sphere is far smaller than the wavelength, and a value for a range is a mean over photon energy.", "The lowest plasmon is taken as the first energy at which ε₁ rises through zero with an ε₂ under 2, or under 5 if that zero is sharp. The strongest peak of energy loss can lie far higher. Over 8 eV ε₁ often grazes zero, so the plasmon can be many eV wide, and another zero could have counted. Its energy hasn't been tested against measurement."], "values": {"unscreened_plasma_energy_of_free_electrons_eV": 3.6, "least_unscreened_plasma_energy_over_polarisations_eV": 2.47, "polarisation_of_plasmon_and_onset": "across c", "lowest_plasmon_eV": 16.34, "interband_onset_eV": null, "reflectance_percent": {"450 nm": 51, "550 nm": 55, "633 nm": 53, "650 nm": 53}, "permittivity_at_633_nm": {"ε1": 1.3, "ε2": 20}, "interband_ε2": {"0.5 eV": 44, "0.75 eV": 40, "1 eV": 37, "1.25 eV": 25, "1.5 eV": 24, "2 eV": 20, "3 eV": 12, "5 eV": 9.6}, "colour_CIELAB": {"L*": 78, "a*": -3, "b*": 4, "C*": 5}, "sunlight_absorbed_by_an_opaque_piece_percent": 43, "daylight_through_a_10_nm_film_percent": 23, "width_of_hyperbolic_range_eV": 0.0, "absorption_of_a_small_sphere_in_water_um2_per_um3": {"400 to 700 nm": 16, "700 to 1350 nm": 5.4}, "mean_interband_ε2_from_800_to_2500_nm": 33}, "structure": {"cell": {"a": 3.077, "c": 12.328}, "sites": [["Al", "1a", 0, 0, 0], ["Ti", "2g", 0, 0, 0.3619], ["Ti", "2h", "1/3", "2/3", 0.1803], ["N", "2i", "2/3", "1/3", 0.2685], ["S", "1d", "1/3", "2/3", 0.5]], "relaxed_in": "r²SCAN", "starting_structure": "a calculated one from the Open Quantum Materials Database"}, "ground_state": {"method": "r²SCAN", "program": "dft", "energy_above_hull_meV_per_atom": 56, "magnetic_order": "none"}, "notes_on_the_results": {"notes": ["The free electrons' plasma energy is 3.60 eV (4.0 across c and 2.5 along c). The plasmon is given for light polarised across c, where the crystal conducts best. That polarisation's ε₁ first rises through zero at 0.86 eV, but with an ε₂ of 36 that is too damped to count as a plasmon. The lowest zero that is sharp, or has little loss, is the plasmon at 16.34 eV.", "Up to 8 eV, the mean ε₂ of the transitions between bands has a local peak of 10 at 5.4 eV. For light polarised across c, the ε₂ of the transitions between bands is already over 1 at 0.3 eV, the lowest energy that is looked at, so no onset is given. A clear window, in which it stays under 1 just above the plasmon, is looked for only where the plasmon lies under 5 eV.", "Between 0.5 and 5 eV, a small sphere of it in water absorbs with its most prominent peak at 3.80 eV, where its cross-section for each volume is 45 μm² per μm³ and ε is −2.2 + 7.7i for the polarisation that absorbs most. The sphere's plasmon needs ε₁ near −3.5 and a small ε₂.", "From 2.16 eV to 2.69 eV, ε₁ is negative for one polarisation and positive for another, and that is the widest of several such stretches. But to count as hyperbolic it has to be larger in size than ε₂ in both, and no such range is 0.05 eV wide. Within that stretch it comes nearest at 2.24 eV, where ε is −1.9 + 21i across c and 1.5 + 19i along c."]}, "run_times": {"this_property": ["r²SCAN single point with independent-particle optics (8 atoms, 784 k-points, 88 bands, k·p interpolation between the k-points): 67 s on 4 vCPUs (AMD EPYC)."]}}